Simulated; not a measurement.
{"series": "Core levels of the products of the adsorption of the compounds MF3 on bare GaAs(110)", "what_changes": "the central atom M", "about": "These values are gathered from the members' own records, and the series may have further members that aren't given here. A pair of members is compared in the methods that have both. The methods disagree on it if two put it in opposite orders, each by more than any stated margin, and it's otherwise too close to tell if one is within that margin. Signs are counted likewise. A percentage is null where the mean size is within the margin. Agreement between methods doesn't show that they're right.", "quantities": [{"quantity": "F 1s binding energy from the clean face's vacuum level, in eV", "methods_and_checks": ["Plane-wave PAW DFT in VASP 6.6.1, as the difference of total energies with and without a core hole, corrected on a surface for the hole's periodic images. Each functional takes the same structure, which r²SCAN+rVV10 in our DFT code relaxed, mostly from a learned potential's proposal. Each element's binding energies are tied to one measured line, so the functionals' agreement on their size shows little, and it's their changes between members that test them. The runs have a frozen core, and on our test molecules r²SCAN's 2p shifts of Al, Si, P and S were on average 6 to 7% larger than all-electron PySCF's, by up to 0.6 eV, and some metals' were off by as large a share or more. A small shift whose initial- and final-state parts nearly cancel can be off by a larger one. A member with unlike atoms of an element gives the sort that its note names. Unless the quantity names an element, that atom can be of another element from one member to the next, as the one that binds comes first. Outside metals each face has its own zero, its vacuum level, so a change of binding energy between faces includes that of their potentials, and spectra wouldn't show it as it stands. Members can differ in their site and coverage, and their own records have the known errors."], "members": [{"member": "NF3", "note": "1s of F, bonded to Ga of the surface; the mean of 1 at 688.04 and 1 at 688.48 in r²SCAN; its sort is unchecked against measurements", "r²SCAN": 688.26, "HSE06": 688.15, "PBEsol": 688.29}, {"member": "ClF3", "note": "1s of F, bonded to 2 Ga of the surface; its sort is unchecked against measurements", "r²SCAN": 689.79, "HSE06": 689.67, "PBEsol": 689.67}], "agreement": {"margin": 0.1, "all methods": {"on_each_member's_sign": {"agree": 2, "disagree": 0}, "on_each_pair's_order": {"agree": 1, "disagree": 0}}, "HSE06 against r²SCAN": {"on_each_member's_sign": {"agree": 2, "disagree": 0}, "on_each_pair's_order": {"agree": 1, "disagree": 0}, "mean_difference": -0.115, "mean_absolute_difference_as_percent_of_the_mean_size": 0.0, "mean_absolute_difference_in_changes_between_members_as_percent_of_their_mean_size": 0.7}, "PBEsol against r²SCAN": {"on_each_member's_sign": {"agree": 2, "disagree": 0}, "on_each_pair's_order": {"agree": 1, "disagree": 0}, "mean_difference": -0.045, "mean_absolute_difference_as_percent_of_the_mean_size": 0.0, "mean_absolute_difference_in_changes_between_members_as_percent_of_their_mean_size": 9.8}}}, {"quantity": "shift of the named atom's line from the free molecule's, in eV", "methods_and_checks": ["Plane-wave PAW DFT in VASP 6.6.1, as the difference of total energies with and without a core hole, corrected on a surface for the hole's periodic images. Each functional takes the same structure, which r²SCAN+rVV10 in our DFT code relaxed, mostly from a learned potential's proposal. Each element's binding energies are tied to one measured line, so the functionals' agreement on their size shows little, and it's their changes between members that test them. The runs have a frozen core, and on our test molecules r²SCAN's 2p shifts of Al, Si, P and S were on average 6 to 7% larger than all-electron PySCF's, by up to 0.6 eV, and some metals' were off by as large a share or more. A small shift whose initial- and final-state parts nearly cancel can be off by a larger one. A member with unlike atoms of an element gives the sort that its note names. Unless the quantity names an element, that atom can be of another element from one member to the next, as the one that binds comes first. Outside metals each face has its own zero, its vacuum level, so a change of binding energy between faces includes that of their potentials, and spectra wouldn't show it as it stands. Members can differ in their site and coverage, and their own records have the known errors."], "members": [{"member": "NF3", "note": "1s of F, bonded to Ga of the surface; the mean of 1 at -6.75 and 1 at -6.32 in r²SCAN; counted from free NF3's F bonded to N; its sort is unchecked against measurements", "r²SCAN": -6.53, "HSE06": -6.7, "PBEsol": -6.48}, {"member": "ClF3", "note": "2p3/2 of Cl, bonded to As of the surface; counted from free ClF3's Cl bonded to 3 F; its sort is unchecked against measurements", "r²SCAN": -9.22, "HSE06": -9.61, "PBEsol": -9.0}], "agreement": {"margin": 0.1, "all methods": {"on_each_member's_sign": {"agree": 2, "disagree": 0}, "on_each_pair's_order": {"agree": 1, "disagree": 0}}, "HSE06 against r²SCAN": {"on_each_member's_sign": {"agree": 2, "disagree": 0}, "on_each_pair's_order": {"agree": 1, "disagree": 0}, "mean_difference": -0.28, "mean_absolute_difference_as_percent_of_the_mean_size": 3.6, "mean_absolute_difference_in_changes_between_members_as_percent_of_their_mean_size": 8.2}, "PBEsol against r²SCAN": {"on_each_member's_sign": {"agree": 2, "disagree": 0}, "on_each_pair's_order": {"agree": 1, "disagree": 0}, "mean_difference": 0.135, "mean_absolute_difference_as_percent_of_the_mean_size": 1.7, "mean_absolute_difference_in_changes_between_members_as_percent_of_their_mean_size": 6.3}}}, {"quantity": "shift from the substrate's own line, of a surface atom that the species has changed, in eV", "methods_and_checks": ["Plane-wave PAW DFT in VASP 6.6.1, as the difference of total energies with and without a core hole, corrected on a surface for the hole's periodic images. Each functional takes the same structure, which r²SCAN+rVV10 in our DFT code relaxed, mostly from a learned potential's proposal. Each element's binding energies are tied to one measured line, so the functionals' agreement on their size shows little, and it's their changes between members that test them. The runs have a frozen core, and on our test molecules r²SCAN's 2p shifts of Al, Si, P and S were on average 6 to 7% larger than all-electron PySCF's, by up to 0.6 eV, and some metals' were off by as large a share or more. A small shift whose initial- and final-state parts nearly cancel can be off by a larger one. A member with unlike atoms of an element gives the sort that its note names. Unless the quantity names an element, that atom can be of another element from one member to the next, as the one that binds comes first. Outside metals each face has its own zero, its vacuum level, so a change of binding energy between faces includes that of their potentials, and spectra wouldn't show it as it stands. Members can differ in their site and coverage, and their own records have the known errors."], "members": [{"member": "NF3", "note": "2p3/2 of surface Ga bonded to 2 As, and to F of the species; its sort is unchecked against measurements", "r²SCAN": 0.38, "HSE06": 0.47, "PBEsol": 0.32}, {"member": "ClF3", "note": "2p3/2 of surface Ga bonded to 2 As, and to 2 F of the species; its sort is unchecked against measurements", "r²SCAN": 0.43, "HSE06": 0.46, "PBEsol": 0.39}], "agreement": {"margin": 0.1, "all methods": {"on_each_member's_sign": {"agree": 2, "disagree": 0}, "on_each_pair's_order": {"agree": 0, "disagree": 0, "too_close_to_tell": 1}}, "HSE06 against r²SCAN": {"on_each_member's_sign": {"agree": 2, "disagree": 0}, "on_each_pair's_order": {"agree": 0, "disagree": 0, "too_close_to_tell": 1}, "mean_difference": 0.06, "mean_absolute_difference_as_percent_of_the_mean_size": 14.8, "mean_absolute_difference_in_changes_between_members_as_percent_of_their_mean_size": null}, "PBEsol against r²SCAN": {"on_each_member's_sign": {"agree": 2, "disagree": 0}, "on_each_pair's_order": {"agree": 0, "disagree": 0, "too_close_to_tell": 1}, "mean_difference": -0.05, "mean_absolute_difference_as_percent_of_the_mean_size": 12.3, "mean_absolute_difference_in_changes_between_members_as_percent_of_their_mean_size": null}}}]}